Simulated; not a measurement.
{"formula": "Ba2TiGe2O8", "space_group": "P4bm", "property": "the electronic and static permittivities, Born charges and optical vibrations at Γ", "method": {"name": "the dielectric response, starting from the crystal as relaxed in BLYP", "program": "our DFT code", "run_in": "BLYP", "as_run": ["Our DFT code calculated the response to a field and the vibrations at Γ by perturbation theory in BLYP, for the relaxed crystal."], "by_quantity": ["birefringence: BLYP, of the electrons alone, at long wavelengths; in size", "refractive index: BLYP, of the electrons alone, at long wavelengths"], "in_general": "Perturbation theory gives the electronic permittivity and, except in most magnets, the Born charges. Where it can't take the ground state's functional, another stands in. Harmonic vibrations give the ions' part. Against measurements, r²SCAN's electronic permittivity was typically 5% off (HSE06's 2%), at worst 31% high or 66% low, and the top frequency 3%. Across 120 crystals, r²SCAN's static permittivity was typically 4% off below 20, and 21% above. Our DFT code gives the electrons' response and force constants. A repeat uses VASP. Our own scripts take slopes where runs give only forces or Berry phases, impose symmetry and sum rules, find the modes, and apply Gonze and Lee's formulas."}, "notes": ["Our DFT code calculated the response to a field and the vibrations at Γ by perturbation theory in BLYP, for the relaxed crystal."], "caution": "Some of these results are doubtful; see the notes after them.", "structure": {"cell": {"a": 8.912, "c": 5.567}, "sites": [["Ba", "4c", 0.1722, 0.6722, 0], ["Ti", "2a", 0, 0, 0.4337], ["Ge", "4c", 0.3673, 0.8673, 0.4727], ["O", "2a", 0, 0, 0.7381], ["O", "2b", 0.5, 0, 0.3373], ["O", "4c", 0.3706, 0.8706, 0.7852], ["O", "8d", 0.0817, 0.1983, 0.323]], "relaxed_in": "BLYP", "starting_structure": "a measured one from the Crystallography Open Database"}, "values": {"electronic_permittivity": 3.38, "static_permittivity": null, "refractive_index": 1.839, "birefringence": 0.047, "lowest_optical_vibration_at_Γ_in_cm⁻¹": 20, "highest_vibration_at_Γ_without_the_longitudinal_shift_in_cm⁻¹": 865, "highest_vibration_at_Γ_with_the_longitudinal_shift_in_cm⁻¹": 897}, "notes_on_the_results": {"notes": ["Electronic permittivity ε∞, with the ions held: 3.44 in the plane of a and b and 3.27 along c, with a mean of 3.38. Well below the gap and above the vibrations, the mean gives a refractive index of 1.839, and the birefringence is 0.047, with the lower index for a field along c.", "Born charges in e, as means over directions, with their range over an element's sites: Ba +2.73, Ti +3.90, Ge +3.19, O −2.15 to −1.44.", "The static permittivity is too unsure to count as a result. It rests on a polar vibration so soft, at 26 cm⁻¹, that a small error in the forces would change it by more than a fifth. As calculated, the static permittivity would be 43.6 in the plane of a and b and 9.29 along c, with a mean of 32.2. The polar vibrations' mean frequency, weighted by what each adds and taken over inverse squares, is only roughly 30 cm⁻¹.", "Optical vibrations at Γ, without the longitudinal shift, run from 20 to 865 cm⁻¹, and number 75. The lowest one's kinetic energy is 100% Ba, and the highest one's 77% O and 22% Ti. With the field that a long polar wave brings, the highest frequency in any direction is 897 cm⁻¹."], "on_the_method": {"caveats": ["The static permittivity is too unsure to count as a result. It rests on a polar vibration so soft, at 26 cm⁻¹, that a small error in the forces would change it by more than a fifth."]}}, "run_times": {"this_calculation": ["Our DFT code, BLYP DFPT Γ-point phonons, permittivity and Born charges with their ground state (26 atoms, 24 k-points, further k-points of its own for the field's response): 82 s on 16 vCPUs (Intel Xeon)."]}}